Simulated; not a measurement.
{"material": "amorphous Ge₄₄Se₅₆", "family": "infrared chalcogenide glasses", "design": {"base": "Ge", "second": "Se", "second_percent": 56, "third": null, "third_percent": 0, "fourth": null, "fourth_percent": 0}, "nominal_atomic_percent": {"Ge": 44.0, "Se": 56.0}, "method": "One cell of this glass, which learned potentials quenched from the melt and DFT then relaxed. One cell's values scatter about the glass's. The melts were cooled under a load, which was chosen to bring six trial glasses near their measured densities. So fast a quench leaves more disorder than a real glass has, and the composition may really crystallise or unmix. VASP then calculated the cells in r²SCAN+rVV10 at one k-point, without spin. A cell counts as relaxed if no force is over 0.15 eV/Å. A learned potential proposes how the ions follow a strain or a field, and directions in which it slides are pinned. That can leave one cell's modulus a fifth too high. The moduli are Voigt's averages, an upper bound. Neighbours are counted within 0.4 Å of the sum of their covalent radii but not across four-membered rings, and their means are over the atoms. The mean bond length averages each kind of bond's median. The formation energy is from the elements' crystals and molecules, whose runs had their own cutoff and k-meshes, with no correction. The electrons' responses are plain r²SCAN's. The spectrum is of independent electrons on a finer mesh, with the empty bands raised by HSE06's shift. Tauc's line is fitted where α is 100,000 to 400,000 per cm. The index is at 1550 nm, from that spectrum alone. The index leaves out the defects' absorption, below the Tauc gap or under 0.25 eV in r²SCAN. A nearly gapless cell's index can be a fifth from the others'.", "check_against_measurements": {"summary": "Against measurements on chalcogenide films and glasses, this method's mean error, and its root-mean-square error in a change, were: density 3% low and 4% (32 cases, and 1 with no value); Young's modulus 14% low and 20% (32 cases); index 7% high and 11% (18 cases); dielectric constant κ 4% high and 24% (8 cases, and 2 with no value); Tauc gap 22% low and 29% (27 cases). Over amorphous materials of all sorts, they were 1% high and 2% for 50 bond lengths, and 1% high and 13% for 53 coordination numbers. Between like materials the Tauc gap did no better than predicting no change. There were too few cases to judge dielectric constant κ. No formation energy or thermal conductivity was compared.", "properties": {"density": {"bar": "met", "least_change_taken_as_resolved": "10%"}, "Young's modulus": {"bar": "missed, with an error in a change of 20%, against a bar of 13% and 44% for predicting no change", "least_change_taken_as_resolved": "22%"}, "refractive index": {"bar": "missed, with an error in a change of 11%, against a bar of 3.5% and 22% for predicting no change", "least_change_taken_as_resolved": "13%"}, "mean bond length": {"bar": "missed, with an error in a change of 2.7% among films, against a bar of 2% and 22% for predicting no change", "least_change_taken_as_resolved": "4%"}, "mean coordination number": {"bar": "missed, with an error in a change of 13% (15% among films), against a bar of 10% and 69% for predicting no change", "least_change_taken_as_resolved": "17%"}}, "failed": {"Tauc gap, between like materials": "an error in a change of 29%, against a bar of 9% and 24% for predicting no change"}}, "atoms_in_the_cell": {"Ge": 44, "Se": 56}, "density_g_per_cm3": 4.662, "youngs_modulus_gpa": 19.941, "mean_coordination": 2.86, "mean_bond_length_angstrom": 2.481, "formation_energy_ev_per_atom": -0.155, "static_dielectric_constant": 17.683, "refractive_index": 3.098, "tauc_gap_ev": 1.082, "bulk_modulus_gpa": 20.009, "shear_modulus_gpa": 7.475, "electronic_dielectric_constant": 9.012, "hse06_gap_between_levels_at_gamma_ev": 1.289, "failures": [], "structure_from_the_learned_potential": {"cubic_cell_side_angstrom": 13.879, "positions_angstrom": {"Ge": [[13.725, 7.923, 10.842], [2.341, 1.151, 8.752], [3.181, 7.257, 8.647], [7.994, 4.431, 3.779], [8.666, 2.303, 0.581], [12.556, 9.635, 0.105], [10.052, 0.718, 4.003], [13.456, 1.483, 12.055], [8.49, 6.482, 2.12], [1.711, 4.167, 2.71], [11.925, 4.974, 4.928], [12.07, 3.979, 13.35], [5.304, 12.691, 0.876], [4.911, 5.093, 2.454], [0.736, 9.609, 3.161], [2.456, 7.904, 5.085], [12.992, 13.165, 9.255], [2.288, 5.459, 10.342], [6.862, 12.902, 12.85], [8.604, 5.774, 10.269], [4.38, 4.321, 11.839], [10.832, 6.967, 8.172], [3.283, 10.34, 5.068], [5.415, 9.187, 2.249], [10.75, 10.626, 1.73], [9.705, 10.874, 6.672], [12.214, 4.863, 2.358], [7.504, 6.726, 12.288], [1.835, 10.808, 8.416], [9.368, 13.658, 1.014], [5.158, 0.387, 10.57], [0.045, 1.902, 4.983], [11.045, 8.393, 4.425], [3.406, 1.381, 3.588], [5.063, 3.131, 8.22], [11.011, 1.409, 7.329], [5.099, 2.312, 13.635], [8.312, 3.218, 7.217], [8.608, 9.181, 9.447], [1.454, 7.493, 0.208], [5.604, 9.227, 7.421], [13.862, 12.034, 11.254], [6.094, 12.828, 3.204], [11.762, 4.932, 11.016]], "Se": [[10.864, 7.222, 2.326], [10.715, 13.309, 8.863], [2.173, 11.294, 10.695], [4.251, 6.916, 6.502], [11.582, 12.968, 1.537], [12.906, 7.269, 13.336], [9.544, 4.952, 5.764], [13.685, 5.539, 9.55], [6.124, 4.189, 10.072], [0.588, 3.394, 12.919], [3.152, 1.428, 11.103], [4.451, 10.491, 0.5], [6.459, 2.263, 1.745], [0.976, 10.099, 0.66], [7.967, 9.078, 11.772], [12.548, 7.192, 5.805], [12.203, 10.417, 3.824], [8.935, 8.874, 5.278], [0.105, 12.076, 7.393], [12.175, 10.487, 11.756], [3.879, 11.361, 7.209], [1.19, 8.585, 7.958], [8.088, 7.087, 8.291], [8.988, 5.603, 13.787], [13.725, 1.593, 9.585], [2.196, 7.741, 11.666], [5.387, 0.438, 4.824], [2.743, 3.555, 8.104], [7.672, 10.995, 8.29], [5.672, 10.583, 4.24], [3.788, 7.537, 2.812], [6.12, 3.842, 6.246], [5.561, 11.985, 11.082], [2.039, 0.874, 5.601], [9.813, 3.111, 2.675], [5.283, 6.414, 12.954], [8.791, 0.95, 6.178], [9.055, 12.157, 13.014], [9.915, 3.846, 9.804], [11.183, 1.776, 12.554], [10.863, 9.504, 8.573], [12.262, 0.236, 5.396], [5.582, 0.767, 8.287], [6.928, 1.294, 11.993], [1.826, 11.703, 3.859], [10.68, 7.079, 10.87], [3.155, 4.346, 0.837], [3.474, 4.004, 4.31], [3.662, 0.342, 0.264], [0.469, 13.428, 13.069], [13.511, 3.823, 6.313], [7.558, 8.637, 1.419], [0.108, 2.361, 2.62], [0.472, 6.122, 2.922], [4.809, 8.674, 9.659], [8.425, 12.458, 3.068]]}}, "structure_relaxed_by_dft": {"cubic_cell_side_angstrom": 13.948, "positions_angstrom": {"Ge": [[13.866, 8.022, 10.954], [2.431, 1.103, 8.747], [3.234, 7.243, 8.735], [8.054, 4.307, 3.809], [8.776, 2.375, 0.526], [12.548, 9.615, 0.139], [10.212, 0.689, 3.954], [13.602, 1.449, 12.004], [8.462, 6.458, 2.188], [1.685, 4.339, 2.749], [11.965, 5.078, 4.991], [12.173, 3.944, 13.384], [5.303, 12.713, 0.85], [4.899, 5.19, 2.556], [0.65, 9.609, 3.343], [2.535, 7.83, 5.186], [13.071, 13.179, 9.234], [2.227, 5.438, 10.419], [6.857, 12.907, 12.897], [8.661, 5.878, 10.381], [4.386, 4.295, 11.899], [10.872, 7.035, 8.278], [3.289, 10.332, 5.063], [5.446, 9.229, 2.257], [10.71, 10.66, 1.722], [9.771, 10.968, 6.778], [12.23, 4.962, 2.403], [7.547, 6.766, 12.413], [1.811, 10.768, 8.367], [9.512, 13.766, 0.893], [5.217, 0.406, 10.595], [0.064, 2.035, 5.053], [11.031, 8.488, 4.501], [3.419, 1.555, 3.577], [5.085, 3.18, 8.25], [11.025, 1.432, 7.351], [5.155, 2.294, 13.73], [8.367, 3.129, 7.222], [8.637, 9.276, 9.511], [1.43, 7.431, 0.298], [5.63, 9.25, 7.505], [13.887, 12.022, 11.249], [6.129, 12.895, 3.15], [11.831, 4.998, 11.086]], "Se": [[10.83, 7.266, 2.435], [10.784, 13.364, 8.869], [2.083, 11.134, 10.679], [4.458, 7.031, 6.599], [11.691, 12.923, 1.391], [12.966, 7.259, 13.376], [9.556, 4.946, 5.764], [13.67, 5.696, 9.573], [6.091, 4.313, 10.101], [0.636, 3.381, 12.871], [3.223, 1.499, 11.103], [4.486, 10.497, 0.476], [6.609, 2.218, 1.73], [0.891, 10.021, 0.827], [7.969, 9.126, 11.831], [12.568, 7.308, 5.878], [12.175, 10.507, 3.826], [8.942, 8.924, 5.413], [0.134, 12.121, 7.357], [12.12, 10.616, 11.901], [3.875, 11.362, 7.232], [1.267, 8.534, 7.812], [8.121, 7.165, 8.37], [9.104, 5.695, 13.894], [13.864, 1.537, 9.525], [2.239, 7.648, 11.754], [5.246, 0.305, 4.802], [2.758, 3.534, 8.08], [7.802, 11.162, 8.401], [5.679, 10.63, 4.235], [3.825, 7.595, 2.809], [6.161, 3.842, 6.264], [5.533, 12.046, 11.106], [2.056, 0.924, 5.54], [9.911, 3.079, 2.677], [5.386, 6.31, 13.149], [8.855, 0.896, 6.069], [9.052, 12.158, 13.076], [9.933, 3.925, 9.913], [11.328, 1.731, 12.474], [10.913, 9.587, 8.68], [12.417, 0.315, 5.499], [5.703, 0.834, 8.328], [6.962, 1.25, 12.067], [1.823, 11.721, 3.872], [10.724, 7.162, 10.99], [3.169, 4.385, 0.904], [3.369, 4.246, 4.428], [3.669, 0.355, 0.355], [0.614, 13.475, 12.972], [13.565, 3.935, 6.405], [7.568, 8.631, 1.439], [0.076, 2.517, 2.679], [0.414, 6.312, 2.847], [4.822, 8.7, 9.763], [8.498, 12.687, 3.033]]}}, "run_times": ["melt and quench on a learned NEP in LAMMPS, and an anneal on PET-MAD-S 1.6, 6 runs (100 atoms): 723 to 1,231 s each on 4 vCPUs (AMD EPYC, Intel Xeon).", "r²SCAN+rVV10 relaxation in VASP, 6 runs (100 atoms): 414 to 1,139 s each on 16 vCPUs (AMD EPYC, Intel Xeon).", "r²SCAN response to a field in VASP, 4 runs (100 atoms): 1,394 to 2,604 s each on 16 vCPUs (AMD EPYC, Intel Xeon).", "r²SCAN+rVV10 force constants in VASP, 4 runs (100 atoms): 352 to 466 s each on 16 vCPUs (Intel Xeon).", "r²SCAN+rVV10 elastic constants in VASP, 6 runs (100 atoms): 584 to 890 s each on 16 vCPUs (AMD EPYC, Intel Xeon).", "HSE06 levels in VASP, 4 runs (100 atoms): 144 to 190 s each on 16 vCPUs (AMD EPYC, Intel Xeon).", "r²SCAN optical spectrum in VASP, 4 runs (100 atoms): 378 to 600 s each on 16 vCPUs (AMD EPYC, Intel Xeon)."]}